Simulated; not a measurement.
{"formula": "La2Au2Bi", "space_group": "P4/mbm", "property": "relaxed structure and formation energy", "method": {"name": "r²SCAN+rVV10", "program": "dft"}, "notes": ["A learned potential took the relaxation's first steps, and DFT finished it. No distortion of lower symmetry was looked for, except any that an order of spins or orbitals brings, so the crystal may be unstable against one.", "The values with spin–orbit coupling rest on a further run, with no atom moved. All the others leave it out.", "The hull is built from a list of measured and predicted phases of these elements, in the same method. Most of those were relaxed by a learned potential and then loosely by DFT, which in a few left the potential's cell as it was.", "In our tests the cohesive energies of 22 transition metals missed by 0.4 eV per atom on average, and a compound carries its elements' errors in proportion.", "Without spin–orbit coupling, which lowers free atoms of Tl, Pb, Bi and Po, the cohesive energy is too high.", "The states at the Fermi level are averaged over about 0.1 eV.", "The formation energy is relative to double hcp La, fcc Au and rhombohedral Bi.", "Our list of phases has no other structure of this formula, so none was compared."], "values": {"formation_energy_eV_per_atom": -0.946, "energy_above_hull_meV_per_atom": 89, "cohesive_energy_eV_per_atom": 4.67, "band_gap_eV": 0.0, "states_at_fermi_level_per_eV_per_atom": 0.44, "unenhanced_sommerfeld_coefficient_mJ_per_K2_per_mol_of_atoms": 1.05, "density_g_per_cm3": 10.79, "volume_Å3_per_atom": 27.11, "magnetic_order": "none", "formation_energy_with_spin_orbit_eV_per_atom": -0.951, "band_gap_with_spin_orbit_eV": 0.0, "states_at_fermi_level_with_spin_orbit_per_eV_per_atom": 0.46, "dimensions_of_bonding": 3, "is_polar": false, "nearest_neighbours_Å": {"Au–Au": 2.8, "La–Au": 3.11, "Au–Bi": 3.19}, "neighbours": {"La": "6 Au (2 at 3.11 and 4 at 3.21 Å), 4 Bi at 3.63 Å and 1 La at 3.98 Å", "Au": "1 Au at 2.80 Å, 6 La (2 at 3.11 and 4 at 3.21 Å) and 2 Bi at 3.19 Å", "Bi": "4 Au at 3.19 Å and 8 La at 3.63 Å"}, "lowest_mixture_of_other_formulas": [{"formula": "LaAu2", "space_group": "Imma", "share_of_atoms": 0.6, "formation_energy_eV_per_atom": -0.856, "structure_is_from": "the Materials Project"}, {"formula": "LaBi", "space_group": "Fm-3m", "share_of_atoms": 0.4, "formation_energy_eV_per_atom": -1.305, "structure_is_from": "the Materials Project"}], "energy_above_that_mixture_meV_per_atom": 89}, "structure": {"cell": {"a": 8.055, "c": 4.179}, "sites": [["La", "4g", 0.1747, 0.6747, 0], ["Au", "4h", 0.377, 0.877, 0.5], ["Bi", "2b", 0, 0, 0.5]], "relaxed_in": "r²SCAN+rVV10", "before_relaxation": {"source": "a calculated one from the Open Quantum Materials Database", "space_group": "P4/mbm", "cell": {"a": 8.127, "c": 4.209}, "sites": [["La", "4g", 0.1741, 0.6741, 0], ["Au", "4h", 0.3763, 0.8763, 0.5], ["Bi", "2b", 0, 0, 0.5]]}}, "notes_on_the_results": {"notes": ["No lower state came from starting with parallel or opposed spins."], "on_the_method": {"known_error": "On compounds with a large volume per atom in our tests, it missed measured formation enthalpies by 0.06 eV per atom and volumes by 1.7% on average. Its competing phases and elements may have used any of our builds. Put on one zero, their energies agreed within 0.13 meV per atom in nine of ten, but about one magnetic run in fifty ended in another state."}}, "run_times": {"relaxation_and_ground_state": ["The learned potential PET-MAD, first guess at the structure, which DFT may not use (10 atoms): 12 s on 4 vCPUs (AMD EPYC).", "r²SCAN+rVV10 single point, 8 runs (10 atoms): from 11 s (108 k-points, light settings) to 27 s (108 k-points, spin-polarised, light settings) on 4 vCPUs (AMD EPYC), summing to 2.5 min.", "r²SCAN+rVV10 single point, 3 runs (20 atoms, 54 k-points, spin-polarised, light settings): 14 to 21 s each on 16 vCPUs (AMD EPYC), summing to 54 s.", "r²SCAN+rVV10 relaxation (10 atoms, 160 k-points, 4 steps): 13 s on 16 vCPUs (AMD EPYC).", "r²SCAN+rVV10 single point with band energies (10 atoms, 160 k-points, bands at 103 k-points): 13 s on 16 vCPUs (AMD EPYC).", "r²SCAN+rVV10 single point with density of states (10 atoms, 64 k-points, 512-point k-mesh for the density of states): 11 s on 16 vCPUs (AMD EPYC).", "r²SCAN+rVV10+SOC single point with density of states (10 atoms, 64 k-points, 512-point k-mesh for the density of states): 16 s on 16 vCPUs (AMD EPYC).", "Together these used 39 vCPU-minutes."]}}